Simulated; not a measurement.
{"formula": "K2IrS2", "space_group": "Immm", "property": "relaxed structure and formation energy", "method": {"name": "r²SCAN", "program": "dft", "known_error": "On compounds other than oxides and halides in our tests, it missed measured formation enthalpies by 0.06 eV per atom and volumes by 1.6% on average. Its competing phases and elements may have used any of our builds. Put on one zero, their energies agreed within 0.13 meV per atom in nine of ten, but about one magnetic run in fifty ended in another state."}, "notes": ["A learned potential took the relaxation's first steps, and DFT finished it. No distortion of lower symmetry was looked for, except any that an order of spins or orbitals brings, so the crystal may be unstable against one.", "The values with spin–orbit coupling rest on a further run, with no atom moved and the spins started along c. All the others leave it out.", "The hull is built from a list of measured and predicted phases of these elements, in the same method. Most of those were relaxed by a learned potential and then loosely by DFT, which in a few left the potential's cell as it was.", "In our tests the cohesive energies of 22 transition metals missed by 0.4 eV per atom on average, and a compound carries its elements' errors in proportion.", "The states at the Fermi level are averaged over about 0.1 eV.", "The formation energy is relative to bcc K, fcc Ir and orthorhombic S₈.", "Our list of phases has no other structure of this formula, so none was compared."], "caution": "Some of these results are doubtful; see the notes after them.", "values": {"formation_energy_eV_per_atom": -0.909, "energy_above_hull_meV_per_atom": 64, "cohesive_energy_eV_per_atom": 3.86, "band_gap_eV": 0.0, "states_at_fermi_level_per_eV_per_atom": 0.46, "unenhanced_sommerfeld_coefficient_mJ_per_K2_per_mol_of_atoms": 1.09, "density_g_per_cm3": 4.62, "volume_Å3_per_atom": 24.07, "magnetic_order": "antiferromagnetic", "kind_of_order_is_decided_in_this_method": false, "net_moment_μB_per_formula_unit": 0.0, "formation_energy_with_spin_orbit_eV_per_atom": -0.91, "band_gap_with_spin_orbit_eV": 0.0, "states_at_fermi_level_with_spin_orbit_per_eV_per_atom": 0.53, "dimensions_of_bonding": 3, "is_polar": false, "nearest_neighbours_Å": {"Ir–S": 2.34, "K–S": 3.27}, "neighbours": {"K": "6 S (4 at 3.27 and 2 at 3.28 Å)", "Ir": "4 S at 2.34 Å [IrS₄ square, angles 78 to 102°]", "S": "2 Ir at 2.34 Å (102° apart) and 6 K (4 at 3.27 and 2 at 3.28 Å)"}, "shortest_distances_of_other_pairs_Å": {"K–Ir": 3.44, "K–K": 3.54, "Ir–Ir": 3.62}, "lowest_mixture_of_other_formulas": [{"formula": "KIrS2", "space_group": "R-3m", "share_of_atoms": 0.533, "formation_energy_eV_per_atom": -0.877, "structure_is_from": "OQMD"}, {"formula": "K2S", "space_group": "Fm-3m", "share_of_atoms": 0.4, "formation_energy_eV_per_atom": -1.264, "structure_is_from": "the Materials Project"}, {"formula": "Ir", "share_of_atoms": 0.067}], "energy_above_that_mixture_meV_per_atom": 64}, "structure": {"cell": {"a": 3.622, "b": 7.079, "c": 9.386}, "sites": [["K", "4i", 0, 0, 0.3114], ["Ir", "2b", 0, 0.5, 0.5], ["S", "4g", 0, 0.2087, 0]], "relaxed_in": "r²SCAN", "before_relaxation": {"source": "a calculated one from the Alexandria database", "space_group": "Immm", "cell": {"a": 3.654, "b": 7.127, "c": 9.535}, "sites": [["K", "4i", 0, 0, 0.3103], ["Ir", "2b", 0, 0.5, 0.5], ["S", "4g", 0, 0.2074, 0]]}}, "notes_on_the_results": {"notes": ["Through its 4 S, Ir shares edges with 2 Ir. That count leaves out K.", "The magnetic order is undecided, since the lowest states are too close to rank with confidence. DFT often gives a metal weak moments that the real one lacks, so this one's may not be real."]}, "run_times": {"relaxation_and_ground_state": ["The learned potential PET-MAD, first guess at the structure, which DFT may not use (5 atoms): 8 s on 4 vCPUs (AMD EPYC).", "r²SCAN single point, 11 runs: from 8 s (5 atoms, 288 k-points, light settings) to 33 s (5 atoms, 864 k-points, spin-polarised) on 4 vCPUs (Intel Xeon), summing to 3.1 min.", "r²SCAN single point, 4 runs (10 atoms, spin-polarised): from 9 s (144 k-points, light settings) to 19 s (432 k-points) on 16 vCPUs (Intel Xeon), summing to 48 s.", "r²SCAN relaxation, 3 runs (spin-polarised): from 14 s (5 atoms, 320 k-points, 6 steps) to 26 s (10 atoms, 432 k-points, 4 steps) on 16 vCPUs (Intel Xeon), summing to 54 s.", "r²SCAN single point with band energies (10 atoms, 432 k-points, bands at 180 k-points, spin-polarised): 16 s on 16 vCPUs (Intel Xeon).", "r²SCAN single point with density of states (10 atoms, 72 k-points, 576-point k-mesh for the density of states, spin-polarised): 18 s on 16 vCPUs (Intel Xeon).", "r²SCAN+SOC single point with density of states (10 atoms, 72 k-points, 576-point k-mesh for the density of states): 35 s on 16 vCPUs (Intel Xeon).", "Together these used 59 vCPU-minutes."]}}